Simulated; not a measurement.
{"formula": "Sr2InTaO6", "space_group": "C2/m", "property": "surface energy and band edges", "of": {"face": "(3 1 -1)", "termination": "O, with O at 0.10 Å and O at 1.02 Å beneath it as cut"}, "method": {"name": "r²SCAN on a slab, with HSE06 for the band edges that are marked so", "program": "dft", "known_error": "In our tests on ten faces, ionisation energies were on average 0.4 eV off in HSE06 and 0.8 in r²SCAN, and up to 1.1 and 1.7 too low (MgO), and seven faces' affinities 0.3 and 0.4 eV off on average, and up to 0.9 and 1.2; the surface energy is untested."}, "notes": ["The band edges are the crystal's own, and leave out the face's states in the gap.", "The cut breaks 21.3 Sr–O (2.63 to 3.16 Å), 4.3 In–O (2.15 Å) and 4.3 Ta–O (1.98 Å) bonds per nm², for the two new faces together.", "The slab is bare and stoichiometric. A learned potential (PET-OMat) chose its cut and starting positions, from which r²SCAN relaxed it, with its middle held. A reconstruction may have been missed.", "The values leave out spin–orbit coupling.", "The remaining notes are on the crystal's structure and ground state.", "In a wide-gap oxide of Ti, V, Nb, Ta, Mo or W, the gap in r²SCAN is typically 0 to 15% below the measured edge of absorption, by our tests."], "caution": "Some of these results are doubtful; see the notes after them.", "values": {"surface_energy_J_per_m2": 1.33, "ionisation_energy_eV": 6.78, "electron_affinity_eV": 2.1, "ionisation_energy_hse06_eV": 7.48, "electron_affinity_hse06_eV": 1.74, "gap_at_face_eV": 3.14, "filled_surface_states_above_valence_top_eV": 0.86, "empty_surface_states_below_conduction_bottom_eV": 0.68, "tensile_surface_stress_averaged_over_directions_N_per_m": 0.4, "outer_atoms_move_out_from_slab_middle_A": {"O": -0.18}}, "structure": {"cell": {"a": 9.923, "b": 5.746, "c": 5.785, "beta": 125.39}, "sites": [["Sr", "4i", 0.2495, 0, 0.7412], ["In", "2a", 0, 0, 0], ["Ta", "2d", 0, 0.5, 0.5], ["O", "4i", 0.261, 0, 0.1848], ["O", "8j", 0.0415, 0.2585, 0.3029]], "relaxed_in": "r²SCAN", "starting_structure": "a calculated one from the Materials Project", "slab": {"atoms": 60, "thickness_A": 17.2, "surface_cell": {"a": 5.75, "b": 8.15, "gamma": 89.6}}}, "ground_state": {"method": "r²SCAN", "program": "dft", "energy_above_hull_meV_per_atom": 0, "magnetic_order": "none"}, "notes_on_the_results": {"notes": ["Those differ slightly, which adds to the error of any difference between the runs, and can by itself fail a check.", "The surface stress isn't converged with thickness: a thinner slab gives -0.1 N/m."]}, "run_times": {"this_property": ["The learned potential PET-OMat, first guess at the structure, which DFT may not use (10 atoms): 9 s on 4 vCPUs (Intel Xeon).", "The learned potential PET-OMat, screening and relaxations of candidate slabs, 3 runs (at most 128 atoms): from 83 s (1 face) to 16 min (12 faces) on 16 vCPUs (AMD EPYC), summing to 22 min.", "r²SCAN relaxation in a fixed cell, 11 runs (cell with vacuum): from 19 s (30 atoms, 9 k-points, 4 steps) to 11 min (100 atoms, 28 k-points, 7 steps) on 16 vCPUs (AMD EPYC), summing to 20 min.", "r²SCAN single point, 20 runs: from 9 s (20 atoms, 72 k-points) to 11 min (100 atoms, 60 k-points, cell with vacuum) on 16 vCPUs, summing to 37 min.", "r²SCAN single point, 4 runs: from 10 s (10 atoms, 96 k-points) to 41 s (30 atoms, 9 k-points, cell with vacuum) on 4 vCPUs (AMD EPYC), summing to 78 s.", "r²SCAN single point with band energies, 4 runs (cell with vacuum): from 65 s (60 atoms, 12 k-points, bands at 29 k-points) to 3.3 min (100 atoms, 8 k-points, bands at 22 k-points) on 16 vCPUs (AMD EPYC), summing to 7.8 min.", "r²SCAN single point with band energies, 2 runs (10 atoms, bands at 1 k-point): 7 s (48 k-points) and 7 s (60 k-points) on 4 vCPUs (AMD EPYC).", "HSE06 single point with band energies (10 atoms, 48 k-points, bands at 4 k-points): 13 s on 16 vCPUs (AMD EPYC).", "HSE06 single point, 4 runs (cell with vacuum): from 5.1 min (30 atoms, 9 k-points) to 1.9 h (60 atoms, 6 k-points) on 16 vCPUs (AMD EPYC), summing to 2.5 h.", "HSE06 single point (60 atoms, 12 k-points, cell with vacuum): 3.8 min on 16 vCPUs (AMD EPYC).", "Together these used 64 vCPU-hours.", "These runs were for 5 cuts of its faces together."]}}